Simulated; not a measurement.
{"formula": "La3PdGa5O14", "space_group": "P321", "property": "Seebeck coefficient against doping and temperature", "of": {"carriers": "holes"}, "method": {"name": "Boltzmann equation at a constant relaxation time, on r²SCAN's bands with spin–orbit coupling", "program": "The DFT code and BoltzTraP2 26.3.1", "known_error": "In our only tests with gaps over 1 eV in r²SCAN, on three oxides and TiCoSb, whose gaps reach 2.2 eV, it fell short of all 14 measured coefficients, typically by a third."}, "notes": ["BoltzTraP2 interpolated the bands from 113 k-points that symmetry leaves distinct, and misses further points near the edges by about 2 meV.", "Each mass is that of one parabolic band with as many holes and the same conductivity or Seebeck coefficient.", "The values without an axis are for grains of all orientations side by side.", "While one sign of carrier conducts, the coefficient depends on how the relaxation time changes with energy, and not on its length. The second set of values has scattering in proportion to the density of states, which in doped crystals missed measurements by more, nearly always falling short, and sometimes had the wrong sign.", "Doping only moves the Fermi level in the static crystal's bands, which is crude at 10²¹ per cm³. Phonon drag and polarons are left out, and whether the crystal can be so doped or so heated isn't calculated.", "The remaining notes are on the crystal's structure and ground state.", "In our tests on compounds of Rh, Ir, Pd, Pt or Au with oxygen or a halogen, the gap in r²SCAN was typically 30 to 50% narrower than HSE06's, which may itself be too wide."], "caution": "Some of these results are doubtful; see the notes after them.", "structure": {"cell": {"a": 8.23, "c": 5.162}, "sites": [["La", "3e", 0.4221, 0, 0], ["Pd", "1a", 0, 0, 0], ["Ga", "2d", "1/3", "2/3", 0.4696], ["Ga", "3f", 0.7586, 0, 0.5], ["O", "2d", "1/3", "2/3", 0.8193], ["O", "6g", 0.0814, 0.2206, 0.7615], ["O", "6g", 0.1475, 0.6905, 0.305]], "relaxed_in": "r²SCAN", "starting_structure": "a guess, made by putting other elements into another crystal's structure, and relaxing or resizing it with learned potentials"}, "values": {"net_doping_per_cm3": [1e+18, 1e+19, 1e+20, 1e+21], "seebeck_coefficient_microvolt_per_K": {"300 K": [753, 555, 358, 174], "600 K": [809, 610, 412, 212], "900 K": [834, 636, 437, 237]}, "seebeck_coefficient_with_scattering_by_density_of_states_microvolt_per_K": {"300 K": [682, 484, 291, 132], "600 K": [795, 596, 399, 212], "900 K": [848, 650, 452, 258]}, "seebeck_coefficient_by_axis_microvolt_per_K": {"a": {"300 K": [684, 486, 290, 115], "600 K": [764, 566, 368, 174], "900 K": [800, 602, 404, 206]}, "c": {"300 K": [769, 571, 373, 183], "600 K": [815, 616, 418, 217], "900 K": [838, 639, 441, 240]}}, "conductivity_over_relaxation_time_1e18_per_ohm_m_s": {"300 K": [0.0044, 0.044, 0.44, 4.1], "600 K": [0.0035, 0.035, 0.35, 3.4], "900 K": [0.003, 0.03, 0.29, 2.8]}, "conductivity_over_relaxation_time_by_axis_1e18_per_ohm_m_s": {"a": {"300 K": [0.0012, 0.012, 0.12, 0.79], "600 K": [0.00062, 0.0062, 0.061, 0.52], "900 K": [0.00044, 0.0044, 0.043, 0.39]}, "c": {"300 K": [0.011, 0.11, 1.1, 11], "600 K": [0.0093, 0.093, 0.93, 9.0], "900 K": [0.008, 0.08, 0.8, 7.7]}}, "fermi_level_below_the_valence_band_top_eV": {"300 K": [-0.16, -0.1, -0.04, 0.03], "600 K": [-0.38, -0.26, -0.14, -0.01], "900 K": [-0.61, -0.43, -0.25, -0.06]}, "conductivity_mass_in_electron_masses": {"300 K": [6.4, 6.4, 6.5, 6.9], "600 K": [8.0, 8.0, 8.0, 8.4], "900 K": [9.5, 9.5, 9.6, 10]}, "seebeck_mass_in_electron_masses": {"300 K": [7.5, 7.5, 7.5, 7.6], "600 K": [5.8, 5.8, 5.7, 5.3], "900 K": [4.7, 4.7, 4.6, 4.4]}, "highest_power_factor_over_relaxation_time_1e10_W_per_m_K2_s": {"300 K": 12, "600 K": 15, "900 K": 16}, "doping_at_that_power_factor_per_cm3": {"300 K": 1e+21, "600 K": 1e+21, "900 K": 1e+21}, "seebeck_coefficient_at_that_power_factor_microvolt_per_K": {"300 K": 174, "600 K": 212, "900 K": 237}, "gap_of_these_bands_eV": 2.23}, "ground_state": {"method": "r²SCAN", "program": "dft", "energy_above_hull_meV_per_atom": 0, "magnetic_order": "none"}, "notes_on_the_results": {"notes": ["The holes are so heavy that they may hop rather than move in bands, which the calculation assumes.", "The bands have a gap of 2.23 eV, against a gap of 2.27 eV without spin–orbit coupling. r²SCAN puts empty f bands too low and filled ones too high, so these results would be unreliable if the narrow f bands of La lay near a band edge, which this calculation doesn't tell.", "Within 0.3 eV of their top, the valence bands have maxima at Γ (one valley), at H (one valley, 0.07 eV lower) and at Γ (one valley, 0.08 eV lower). Valleys with a barrier of under 15 meV between them count as one.", "The highest power factor is sought among the dopings of 10¹⁷ to 10²¹ per cm³ that give the coefficient the carriers' own sign, and leave the Fermi level within 0.5 eV of the gap. At 300, 600 and 900 K it is still rising at one of those limits."]}, "run_times": {"this_property": ["r²SCAN+SOC single point with band energies, 2 runs (23 atoms, 36 k-points): 43 s (bands at 26 k-points) and 1.7 min (bands at 127 k-points) on 16 vCPUs (Intel Xeon).", "BoltzTraP2, band interpolation and Boltzmann transport (23 atoms, 24 bands, 113 irreducible k-points): 6 s on 4 vCPUs (Intel Xeon).", "BoltzTraP2, band interpolation and search for valleys (23 atoms, 24 bands, 113 irreducible k-points): 2 s on 4 vCPUs (Intel Xeon).", "Together these used 39 vCPU-minutes."]}}